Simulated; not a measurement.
{"formula": "Ti4Nb2Bi", "space_group": "C2", "property": "Bader charges", "method": {"name": "r²SCAN, with Bader's analysis of the density", "program": "our DFT code", "known_error": "In our tests on over 100 crystals, our DFT code's and VASP's mean charges of an element differed by 0.01 e in the median, and by about 0.3 e at most, in perchlorates, where our DFT code's match a calculation with all the electrons."}, "notes": ["Sites are numbered by element in the order of the structure's list, and are given only where an element's atoms differ by 0.05 e or more.", "A Bader charge is not an oxidation state: in a salt it's usually smaller, and in an alloy it also counts how the atoms share the space.", "Our own script averages the atoms' charges, and gives any maximum of the density on a bond between two like atoms of a non-metal or metalloid to those atoms.", "Electrons between the atoms, as in an electride, count as an atom's unless the density has a maximum there.", "The values leave out spin–orbit coupling."], "structure": {"cell": {"a": 13.087, "b": 7.693, "c": 5.24, "beta": 98.57}, "sites": [["Ti", "4c", 0.0624, 0, 0.2683], ["Ti", "4c", 0.093, 0.7623, 0.8091], ["Ti", "4c", 0.2065, 0.2726, 0.3071], ["Ti", "4c", 0.2184, 0.4381, 0.816], ["Nb", "2a", 0, 0.3371, 0], ["Nb", "2b", 0, 0.3258, 0.5], ["Nb", "4c", 0.1554, 0.0992, 0.7955], ["Bi", "4c", 0.1251, 0.6262, 0.3165]], "relaxed_in": "r²SCAN", "starting_structure": "a calculated one from the Alexandria database"}, "values": {"mean_charges_e": {"Ti": 0.65, "Nb": -0.61, "Bi": -1.39}, "charges_of_unlike_sites_e": {"Ti1": 0.79, "Ti2": 0.59, "Ti3": 0.68, "Ti4": 0.55, "Nb1": -0.33, "Nb2": -0.23, "Nb3": -0.94}, "mean_basin_volumes_Å3": {"Ti": 14.2, "Nb": 22.0, "Bi": 29.6}}, "ground_state": {"method": "r²SCAN", "program": "our DFT code", "energy_above_hull_meV_per_atom": 60, "magnetic_order": "none"}, "run_times": {"this_property": ["Our DFT code, r²SCAN single point with Bader charges (14 atoms, 384 k-points): 75 s on 16 vCPUs (Intel Xeon)."]}}